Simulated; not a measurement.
{"formula": "Ba2CdSbP", "space_group": "P2_1/m", "property": "effective masses", "method": {"name": "r²SCAN+rVV10 without spin–orbit coupling or phonons, as the bare bands' conductivity masses, averaged over each edge's carriers at 300 K", "program": "The DFT code and BoltzTraP2 26.3.1", "known_error": "In our tests against HSE06 with spin–orbit coupling, r²SCAN's mean masses were 8% off for the electrons of 12 semiconductors and 13% off for the holes of nine, which were mostly too light."}, "notes": ["A carrier's mass is the harmonic mean over directions.", "The distance to the next band is the least at one k-point, among the states within 0.1 eV of the edge.", "Spin–orbit coupling on its heavy atoms can change the masses markedly.", "Coordinates of k are in the reciprocal axes of the conventional cell.", "The remaining notes are on the crystal's structure and ground state.", "Without spin–orbit coupling, a narrow gap in r²SCAN+rVV10 of a compound of Sb, Te, Hg or Tl can be too wide as well as too narrow."], "values": {"electron_mass_mₑ": 0.62, "electron_masses_by_direction_mₑ": {"at 13° from the normal to the bc plane": 0.53, "along b": 0.55, "at 13° from c": 0.89}, "electron_density_of_states_mass_mₑ": 1.7, "effective_density_of_conduction_states_at_300_K_per_cm3": 5.8e+19, "conduction_bottom_at": "near k = (0.27, 0.5, −0.18)", "distance_to_the_next_conduction_band_eV": 0.0, "hole_mass_mₑ": 0.25, "hole_masses_by_direction_mₑ": {"along b": 0.11, "at 5° from c": 0.57, "at 5° from the normal to the bc plane": 1.7}, "hole_density_of_states_mass_mₑ": 0.43, "effective_density_of_valence_states_at_300_K_per_cm3": 7.1e+18, "valence_top_at": "Γ", "distance_to_the_next_valence_band_eV": 0.48}, "structure": {"cell": {"a": 8.009, "b": 4.708, "c": 9.767, "beta": 105.83}, "sites": [["Ba", "2e", 0.1748, 0.25, 0.3928], ["Ba", "2e", 0.2285, 0.25, 0.9689], ["Cd", "2e", 0.5189, 0.25, 0.7285], ["Sb", "2e", 0.6855, 0.25, 0.306], ["P", "2e", 0.8377, 0.25, 0.8261]], "relaxed_in": "r²SCAN+rVV10", "starting_structure": "a calculated one from the Alexandria database"}, "ground_state": {"method": "r²SCAN+rVV10", "program": "dft", "energy_above_hull_meV_per_atom": 26, "magnetic_order": "none"}, "notes_on_the_results": {"notes": ["Two bands meet at the conduction bottom, to within 5 meV."]}, "run_times": {"this_property": ["r²SCAN+rVV10 single point with band energies, 6 runs (10 atoms, 72 k-points): from 13 s (bands at 48 k-points) to 37 s (bands at 320 k-points) on 16 vCPUs (Intel Xeon), summing to 2.7 min.", "r²SCAN+rVV10 single point with band energies (10 atoms, 72 k-points, bands at 1 k-point): 24 s on 4 vCPUs (Intel Xeon).", "BoltzTraP2, band interpolation and Boltzmann transport (10 atoms, 3 bands, 798 irreducible k-points): 24 s on 4 vCPUs (Intel Xeon).", "Together these used 47 vCPU-minutes."]}}